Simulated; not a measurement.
{"formula": "Cd4ZnS5", "space_group": "R3m", "property": "point defect", "of": {"defect": "Al on Zn's site"}, "method": {"name": "r²SCAN supercell at one k-point, searched from several starting structures in PBEsol, corrected for its size, and set against HSE06's band edges", "program": "VASP 6.6.1, with our DFT code for the band edges and the permittivity, and pydefect 0.10.1 for the correction", "known_error": "Twenty donors' levels were 0.15 eV from measured ones on average, but the seven deeper than 0.1 eV were 0.4 off and the worst 1.4; formation energies were 0.5 eV off for Schottky and Frenkel pairs, nearly all in halides, and a like calculation of neutral oxygen vacancies was 0.8 eV off."}, "notes": ["Charges from +1 to −1 were calculated, in a supercell of 70 atoms whose images lie 10.8 Å apart. There, at one mean-value k-point, away from Γ, VASP relaxed eleven defect structures with PBEsol, and then, with r²SCAN, the best at each charge that the defect held. A relaxation stops, often at its first step in the second functional, once it is predicted to gain under 4 meV more in the first or 8 meV in the second, and that gain is counted. One that runs out of steps may have up to 50 meV left. The size correction (after Kumagai and Oba) uses a static permittivity of 8.9 to 9.4 by axis.", "Only the nearest neighbours are listed, so longer bonds may be left out.", "The remaining notes are on the crystal's structure and ground state.", "The gap in r²SCAN is typically 20 to 30% too narrow, by our tests."], "caution": "Some of these results are doubtful; see the notes after them.", "values": {"host_band_gap_eV": 2.2, "stable_charges": [1, 0], "transition_levels": [{"charges": "+1/0", "above_valence_band_eV": 2.17, "below_conduction_band_eV": 0.03, "kind": "shallow donor"}], "formation_energy_with_fermi_level_at_valence_band_top_eV": {"+1": -1.67, "0": 0.5}, "formation_energy_with_fermi_level_in_mid_gap_eV": -0.57, "growth_for_these_energies": {"favours_the_defect": "most", "chemical_potentials_from_elements_at_0_K_eV": {"Al": -0.82, "Zn": -0.34}, "in_equilibrium_with": ["the phases into which the crystal would decompose, in its place", "elemental Cd", "solid CdS from the Materials Project", "solid ZnS from the Materials Project", "solid CdAl₂S₄ from the Materials Project"]}}, "structure": {"cell": {"a": 4.078, "c": 50.371}, "sites": [["Cd", "3a", 0, 0, 0], ["Cd", "3a", 0, 0, 0.1963], ["Cd", "3a", 0, 0, 0.4019], ["Cd", "3a", 0, 0, 0.5981], ["Zn", "3a", 0, 0, 0.7988], ["S", "3a", 0, 0, 0.0503], ["S", "3a", 0, 0, 0.2465], ["S", "3a", 0, 0, 0.4524], ["S", "3a", 0, 0, 0.6484], ["S", "3a", 0, 0, 0.8449]], "relaxed_in": "r²SCAN", "starting_structure": "a calculated one from the Alexandria database"}, "ground_state": {"method": "r²SCAN", "program": "our DFT code", "energy_above_hull_meV_per_atom": 24, "magnetic_order": "none"}, "notes_on_the_results": {"notes": ["Aligned by the mean electrostatic potential, HSE06's valence-band top lies 0.39 eV below r²SCAN's, and its conduction-band bottom 0.20 eV above r²SCAN's, whose gap is 1.61 eV with the supercell's settings. Unless it is said below, a deep level stays put while those edges move, so its depth changes by that edge's shift.", "The level (+1/0) is shallow: no deeper state of its electron was found by a search that began in PBEsol, and a hydrogen-like model with a calculated band mass of 0.17 free-electron masses binds it by roughly 0.028 eV.", "At a charge of +1, it has 4 S at 2.27 to 2.36 Å, where Zn had 4 S at 2.33 to 2.44 Å.", "These energies put the crystal 24 meV per atom above its competing phases of other formulas, which is within the functional's error, so it is taken as level with them, which narrows the chemical potentials' range or fixes them.", "At a charge of −1 the extra electrons spread widely from each of the search's usual starting structures that settled in PBEsol, whose conduction band lies too low. So four distorted starting structures were relaxed again at a k-point where that band lies 0.50 eV higher. The lowest structure that kept those electrons localised was relaxed in r²SCAN at the usual k-point, and kept them there too.", "With the Fermi level at the valence-band top, the formation energy is 4.34 eV at a charge of −1. By these runs that charge is never stable, and in a larger cell the defect may not keep it.", "With the Fermi level less than 1.67 eV above the valence-band top its energy is below zero, so it would form until it had pushed the Fermi level back."]}, "run_times": {"this_property": ["Our DFT code, r²SCAN single point (10 atoms, 49 k-points): 5 s on 4 vCPUs (AMD EPYC 9R45).", "Our DFT code, HSE06 single point (10 atoms, 49 k-points): 45 s on 16 vCPUs (AMD EPYC).", "Our DFT code, r²SCAN single point with band energies (10 atoms, 100 k-points, bands at 4 k-points): 14 s on 4 vCPUs (Intel Xeon 6975P-C).", "Our DFT code, r²SCAN DFPT Γ-point phonons, permittivity and Born charges with their ground state (10 atoms, 100 k-points, further k-points of its own for the field's response): 55 s on 16 vCPUs (AMD EPYC).", "pydefect, finite-size charge corrections, 12 runs: 2 to 3 s each on 4 vCPUs, summing to 26 s.", "Its runs, timed or not, include those on the perfect crystal, and any on an element, but not those behind its hull of competing phases."]}}